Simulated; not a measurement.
{"pair": "N–In", "atomic_numbers": [7, 49], "series": ["Short-range repulsion between N and another atom", "Short-range repulsion between In and another atom"], "about": "The energy of two neutral atoms as they're pushed together, over that of the separate atoms in the same method. It sets how an ion scatters and slows in plasma etching, sputtering and implantation. Each value is that of the lowest electronic state found with the nuclei at rest. A real collision can be too fast to stay in that state, and can eject electrons, and in a solid the neighbours change the last few eV.", "method": "All-electron calculations in PySCF, spin-unrestricted, with scalar relativity (spin-free X2C), Gaussian nuclei, density fitting and no spin–orbit coupling. The basis is Dyall's uncontracted all-electron triple-zeta one, to which we added even-tempered diffuse functions, and d and f functions in its gaps. It has no counterpoise correction. Of the functionals, r²SCAN is the main one, and only ωB97M-V has a term for dispersion.", "search": "At each distance r²SCAN searched the spins and the numbers of filled σ, π, δ and φ orbitals, in the like double-zeta basis, with real orbitals and the symmetry C2v. It moved one electron at a time, tried the neighbouring distances' configurations and orbitals, and tried opposite spins on the two atoms. The other methods ranked up to twelve of its configurations within 2 eV of its lowest, in that basis. Its own lowest few and each of theirs were then run in the triple-zeta basis, where each method gives its lowest. They all start from r²SCAN's orbitals, so they can miss a state that it puts higher or lacks, as where Hartree–Fock would part the two spins further, or slide into another of the same symmetry. No solution's stability was tested, so one may be a saddle point, and too high. For each free atom, up to eight within 2 eV were run in every method. A d-block atom was also run from every high-spin filling of its s and d orbitals, and of their hybrids. Under about 100 eV, Hartree–Fock then made a like search of its own for the pair, and gives the lower of its two results. MP2 and CCSD(T) weren't run on that search's states.", "correlated_methods": "CCSD(T) is unrestricted MP2 in the triple-zeta basis, plus the difference between CCSD(T) and MP2 in the double-zeta one, without its highest empty orbitals. For the pair it's the lowest over the configurations that are lowest in r²SCAN, ωB97M-V or MP2. A run with an amplitude over 0.6 has broken down, and isn't counted, for the pair or for an atom. CCSD(T) also needs the same Hartree–Fock determinant in both bases. So under 100 eV it isn't given where a jump in the difference between their MP2 correlation energies suggests otherwise, as at about 0.2% of points. MP2 and CCSD(T) correlate the outer 26 of the 56 electrons, and are given only at distances where a gap still lies between those and the rest. In MP2 tests of four heavy pairs that freeze shallow shells, that raised the repulsion by up to 4% at 20 to 110 eV, and by up to 16% at a few eV.", "formulas": "ZBL, Kr–C and Molière aren't calculations of this pair. They're the general screened Coulomb formulas that simulators of sputtering and implantation use, with the last two on Firsov's screening length, as in SDTrimSP's manual (Mutzke et al., report IPP 2019-02).", "numerical_checks": "A sample of 89 pairs was searched again, about twice as widely. Atoms with open d shells are the hardest to search, and there is one such atom in 39 of those pairs, and two in 14. Of the sample's 1845 distances, the second search was over 0.05 eV lower at 5 (at worst by 0.08 eV, for Mg–La at 2.2 Å, or 4% of its energy of 2.11 eV), and the first at 4 (at worst by 0.12 eV, for Br–Zr at 2 Å, or 7.1% of its energy of -1.67 eV). At 24 test geometries of 12 pairs, a much finer grid, exact integrals on the same density, and dropping fewer nearly dependent functions each moved r²SCAN's repulsion by at most 0.004 eV, and at most 0.7%.", "lab_check": "This sort of pair hasn't been checked against measurements, which we have only for pairs of noble gases. Pairs of noble gases missed our check against 26 curves of 14 pairs, which were fitted to the scattering of fast beams between 1954 and 1974, and mostly come from one review (Leonas, Sov. Phys. Usp. 15, 266 (1973)). At the middles of those curves, from 0.4 to 78 eV, r²SCAN's closest approach is off by a mean 5.4% (the mark was 5%, the signed mean is +3.7% and the worst 13%), CCSD(T)'s by 5.4% and the ZBL formula's by 9.7%. In its changes between pairs, of a mean 0.61 Å, r²SCAN is off by 21% (the mark was a third), with the right sign in 219 of the 222 over 0.1 Å.", "free_atoms_in_r²SCAN": {"N": {"spin": 3, "highest_filled_level_eV": -8.89}, "In": {"spin": 1, "highest_filled_level_eV": -3.06}}, "energies_eV": [{"distance_Å": 0.15, "r²SCAN": 11212.8, "LDA": 11201.2, "PBE0": 11210.6, "ωB97M-V": 11212.9, "Hartree–Fock": 11220.5, "MP2": 11216.0, "CCSD(T)": 11216.6, "ZBL": 11317.2, "Kr–C": 11077.4, "Molière": 10633.9}, {"distance_Å": 0.2, "r²SCAN": 6541.4, "LDA": 6530.6, "PBE0": 6540.4, "ωB97M-V": 6542.4, "Hartree–Fock": 6551.3, "MP2": 6546.8, "CCSD(T)": 6547.3, "ZBL": 6489.0, "Kr–C": 6370.9, "Molière": 6171.0}, {"distance_Å": 0.25, "r²SCAN": 4067.2, "LDA": 4057.9, "PBE0": 4066.3, "ωB97M-V": 4067.8, "Hartree–Fock": 4075.5, "MP2": 4070.6, "CCSD(T)": 4071.1, "ZBL": 4041.6, "Kr–C": 3997.6, "Molière": 3944.6}, {"distance_Å": 0.3, "r²SCAN": 2660.3, "LDA": 2652.2, "PBE0": 2659.6, "ωB97M-V": 2660.8, "Hartree–Fock": 2667.1, "MP2": 2662.4, "CCSD(T)": 2662.8, "ZBL": 2661.5, "Kr–C": 2653.8, "Molière": 2691.4}, {"distance_Å": 0.35, "r²SCAN": 1829.3, "LDA": 1821.9, "PBE0": 1828.7, "ωB97M-V": 1829.8, "Hartree–Fock": 1835.1, "MP2": 1830.9, "CCSD(T)": 1831.2, "ZBL": 1826.4, "Kr–C": 1833.1, "Molière": 1922.5}, {"distance_Å": 0.4, "r²SCAN": 1312.4, "LDA": 1305.8, "PBE0": 1311.8, "ωB97M-V": 1312.9, "Hartree–Fock": 1317.3, "MP2": 1313.8, "CCSD(T)": 1314.0, "ZBL": 1294.3, "Kr–C": 1304.8, "Molière": 1419.4}, {"distance_Å": 0.45, "r²SCAN": 965.4, "LDA": 959.5, "PBE0": 964.8, "ωB97M-V": 965.8, "Hartree–Fock": 969.7, "MP2": 966.6, "CCSD(T)": 966.7, "ZBL": 941.4, "Kr–C": 951.2, "Molière": 1073.5}, {"distance_Å": 0.5, "r²SCAN": 715.0, "LDA": 709.5, "PBE0": 714.3, "ωB97M-V": 715.2, "Hartree–Fock": 718.7, "MP2": 715.7, "CCSD(T)": 715.9, "ZBL": 699.6, "Kr–C": 707.3, "Molière": 826.8}, {"distance_Å": 0.6, "r²SCAN": 396.4, "LDA": 391.9, "PBE0": 395.8, "ωB97M-V": 396.5, "Hartree–Fock": 399.7, "MP2": 396.4, "CCSD(T)": 396.9, "ZBL": 406.4, "Kr–C": 410.1, "Molière": 509.5}, {"distance_Å": 0.7, "r²SCAN": 227.8, "LDA": 224.2, "PBE0": 227.5, "ωB97M-V": 227.9, "Hartree–Fock": 231.5, "MP2": 227.7, "CCSD(T)": 228.4, "ZBL": 248.7, "Kr–C": 250.0, "Molière": 325.1}, {"distance_Å": 0.8, "r²SCAN": 136.4, "LDA": 133.2, "PBE0": 136.2, "ωB97M-V": 136.4, "Hartree–Fock": 140.4, "MP2": 136.0, "CCSD(T)": 136.9, "ZBL": 158.1, "Kr–C": 158.4, "Molière": 212.4}, {"distance_Å": 0.9, "r²SCAN": 83.95, "LDA": 81.12, "PBE0": 83.83, "ωB97M-V": 84.0, "Hartree–Fock": 88.1, "MP2": 83.54, "CCSD(T)": 84.42, "ZBL": 103.6, "Kr–C": 103.4, "Molière": 141.1}, {"distance_Å": 1.0, "r²SCAN": 52.29, "LDA": 49.72, "PBE0": 52.23, "ωB97M-V": 52.36, "Hartree–Fock": 56.53, "MP2": 51.87, "CCSD(T)": 52.7, "ZBL": 69.46, "Kr–C": 69.05, "Molière": 94.99}, {"distance_Å": 1.1, "r²SCAN": 32.41, "LDA": 30.05, "PBE0": 32.42, "ωB97M-V": 32.55, "Hartree–Fock": 36.79, "MP2": 31.99, "CCSD(T)": 32.78, "ZBL": 47.53, "Kr–C": 46.97, "Molière": 64.6}, {"distance_Å": 1.2, "r²SCAN": 19.67, "LDA": 17.49, "PBE0": 19.76, "ωB97M-V": 19.89, "Hartree–Fock": 24.18, "MP2": 19.24, "CCSD(T)": 19.96, "ZBL": 33.09, "Kr–C": 32.41, "Molière": 44.3}, {"distance_Å": 1.3, "r²SCAN": 11.49, "LDA": 9.461, "PBE0": 11.62, "ωB97M-V": 11.77, "Hartree–Fock": 15.97, "MP2": 11.04, "CCSD(T)": 11.68, "ZBL": 23.4, "Kr–C": 22.61, "Molière": 30.59}, {"distance_Å": 1.4, "r²SCAN": 6.29, "LDA": 4.401, "PBE0": 6.456, "ωB97M-V": 6.607, "Hartree–Fock": 10.42, "MP2": 5.869, "CCSD(T)": 6.372, "ZBL": 16.78, "Kr–C": 15.92, "Molière": 21.25}, {"distance_Å": 1.5, "r²SCAN": 3.088, "LDA": 1.318, "PBE0": 3.265, "ωB97M-V": 3.41, "Hartree–Fock": 6.75, "MP2": 2.769, "CCSD(T)": 3.063, "ZBL": 12.18, "Kr–C": 11.29, "Molière": 14.84}, {"distance_Å": 1.6, "r²SCAN": 1.21, "LDA": -0.45, "PBE0": 1.316, "ωB97M-V": 1.465, "Hartree–Fock": 4.012, "MP2": 1.066, "CCSD(T)": 1.097, "ZBL": 8.957, "Kr–C": 8.06, "Molière": 10.41}, {"distance_Å": 1.8, "r²SCAN": -1.147, "LDA": -2.134, "PBE0": -1.048, "ωB97M-V": -0.936, "Hartree–Fock": 1.239, "MP2": -0.614, "CCSD(T)": -0.788, "ZBL": 4.999, "Kr–C": 4.165, "Molière": 5.178}, {"distance_Å": 2.0, "r²SCAN": -1.753, "LDA": -2.611, "PBE0": -1.673, "ωB97M-V": -1.615, "Hartree–Fock": 0.02, "MP2": -1.325, "CCSD(T)": -1.452, "ZBL": 2.898, "Kr–C": 2.184, "Molière": 2.609}], "closest_approach": {"about": "The turning point of a head-on collision with that energy in the centre-of-mass frame, by interpolating each method's energies.", "values": [{"energy_eV": 1, "distance_Å": {"r²SCAN": 1.613, "LDA": 1.514, "PBE0": 1.619, "ωB97M-V": 1.628, "Hartree–Fock": 1.822, "MP2": 1.605, "CCSD(T)": 1.607, "ZBL": 2.427, "Kr–C": 2.247, "Molière": 2.285}, "formulas'_errors_in_%_of_r²SCAN's_distance": {"ZBL": 50.5, "Kr–C": 39.3, "Molière": 41.6}, "of_the_methods_but_Hartree–Fock": {"spread_in_%_of_r²SCAN's_distance": 7.0, "against_ZBL": "all stop the atoms closer together"}}, {"energy_eV": 3, "distance_Å": {"r²SCAN": 1.504, "LDA": 1.439, "PBE0": 1.511, "ωB97M-V": 1.518, "Hartree–Fock": 1.657, "MP2": 1.49, "CCSD(T)": 1.503, "ZBL": 1.987, "Kr–C": 1.901, "Molière": 1.959}, "formulas'_errors_in_%_of_r²SCAN's_distance": {"ZBL": 32.1, "Kr–C": 26.4, "Molière": 30.3}, "of_the_methods_but_Hartree–Fock": {"spread_in_%_of_r²SCAN's_distance": 5.2, "against_ZBL": "all stop the atoms closer together"}}, {"energy_eV": 10, "distance_Å": {"r²SCAN": 1.324, "LDA": 1.292, "PBE0": 1.327, "ωB97M-V": 1.329, "Hartree–Fock": 1.41, "MP2": 1.317, "CCSD(T)": 1.327, "ZBL": 1.564, "Kr–C": 1.536, "Molière": 1.611}, "formulas'_errors_in_%_of_r²SCAN's_distance": {"ZBL": 18.1, "Kr–C": 16.0, "Molière": 21.7}, "of_the_methods_but_Hartree–Fock": {"spread_in_%_of_r²SCAN's_distance": 2.9, "against_ZBL": "all stop the atoms closer together"}}, {"energy_eV": 30, "distance_Å": {"r²SCAN": 1.116, "LDA": 1.1, "PBE0": 1.116, "ωB97M-V": 1.117, "Hartree–Fock": 1.148, "MP2": 1.113, "CCSD(T)": 1.118, "ZBL": 1.228, "Kr–C": 1.221, "Molière": 1.305}, "formulas'_errors_in_%_of_r²SCAN's_distance": {"ZBL": 10.0, "Kr–C": 9.4, "Molière": 17.0}, "of_the_methods_but_Hartree–Fock": {"spread_in_%_of_r²SCAN's_distance": 1.6, "against_ZBL": "all stop the atoms closer together"}}, {"energy_eV": 100, "distance_Å": {"r²SCAN": 0.864, "LDA": 0.857, "PBE0": 0.863, "ωB97M-V": 0.864, "Hartree–Fock": 0.872, "MP2": 0.863, "CCSD(T)": 0.865, "ZBL": 0.909, "Kr–C": 0.908, "Molière": 0.987}, "formulas'_errors_in_%_of_r²SCAN's_distance": {"ZBL": 5.2, "Kr–C": 5.2, "Molière": 14.3}, "of_the_methods_but_Hartree–Fock": {"spread_in_%_of_r²SCAN's_distance": 0.8, "against_ZBL": "all stop the atoms closer together"}}, {"energy_eV": 300, "distance_Å": {"r²SCAN": 0.649, "LDA": 0.647, "PBE0": 0.649, "ωB97M-V": 0.649, "Hartree–Fock": 0.652, "MP2": 0.649, "CCSD(T)": 0.65, "ZBL": 0.661, "Kr–C": 0.662, "Molière": 0.719}, "formulas'_errors_in_%_of_r²SCAN's_distance": {"ZBL": 1.7, "Kr–C": 2.0, "Molière": 10.6}, "of_the_methods_but_Hartree–Fock": {"spread_in_%_of_r²SCAN's_distance": 0.4, "against_ZBL": "all stop the atoms closer together"}}, {"energy_eV": 1000, "distance_Å": {"r²SCAN": 0.4442, "LDA": 0.4432, "PBE0": 0.4441, "ωB97M-V": 0.4443, "Hartree–Fock": 0.4449, "MP2": 0.4444, "CCSD(T)": 0.4444, "ZBL": 0.4402, "Kr–C": 0.4419, "Molière": 0.4633}, "formulas'_errors_in_%_of_r²SCAN's_distance": {"ZBL": -0.9, "Kr–C": -0.5, "Molière": 4.3}, "of_the_methods_but_Hartree–Fock": {"spread_in_%_of_r²SCAN's_distance": 0.3, "against_ZBL": "all stop the atoms farther apart"}}, {"energy_eV": 3000, "distance_Å": {"r²SCAN": 0.2852, "LDA": 0.2849, "PBE0": 0.2852, "ωB97M-V": 0.2852, "Hartree–Fock": 0.2855, "MP2": 0.2853, "CCSD(T)": 0.2853, "ZBL": 0.2851, "Kr–C": 0.2844, "Molière": 0.2851}, "formulas'_errors_in_%_of_r²SCAN's_distance": {"ZBL": 0.0, "Kr–C": -0.3, "Molière": 0.0}, "of_the_methods_but_Hartree–Fock": {"spread_in_%_of_r²SCAN's_distance": 0.2, "against_ZBL": "they disagree on the sign"}}]}, "momentum_transfer_cross_section": {"about": "The classical scattering integral of 1 − cos θ over the impact area, at that energy in the centre-of-mass frame, by our own quadrature. A calculated curve counts only where it's positive, so the pair's attraction is left out. The nuclear stopping is the energy that the moving atom loses to one at rest, integrated over the impact area, and so is that area times half its loss in a head-on collision. It's for the elements' mean masses, and leaves out electronic stopping.", "values": [{"energy_eV": 100, "area_Å²": {"r²SCAN": 2.79, "LDA": 2.75, "PBE0": 2.79, "ωB97M-V": 2.79, "Hartree–Fock": 2.87, "MP2": 2.78, "CCSD(T)": 2.8, "ZBL": 3.14, "Kr–C": 3.14, "Molière": 3.67}, "formulas'_errors_in_%_of_r²SCAN's_area": {"ZBL": 12.4, "Kr–C": 12.3, "Molière": 31.4}, "nuclear_stopping": {"N on In": {"energy_in_the_laboratory_eV": 112, "eV_Å²": {"r²SCAN": 60.7, "ZBL": 68.3}}, "In on N": {"energy_in_the_laboratory_eV": 920, "eV_Å²": {"r²SCAN": 498.0, "ZBL": 560.0}}}}, {"energy_eV": 300, "area_Å²": {"r²SCAN": 1.63, "LDA": 1.62, "PBE0": 1.63, "ωB97M-V": 1.63, "Hartree–Fock": 1.64, "MP2": 1.63, "CCSD(T)": 1.63, "ZBL": 1.72, "Kr–C": 1.73, "Molière": 2.05}, "formulas'_errors_in_%_of_r²SCAN's_area": {"ZBL": 5.8, "Kr–C": 6.2, "Molière": 26.0}, "nuclear_stopping": {"N on In": {"energy_in_the_laboratory_eV": 337, "eV_Å²": {"r²SCAN": 106.0, "ZBL": 112.0}}, "In on N": {"energy_in_the_laboratory_eV": 2759, "eV_Å²": {"r²SCAN": 871.0, "ZBL": 922.0}}}}, {"energy_eV": 1000, "area_Å²": {"r²SCAN": 0.812, "LDA": 0.808, "PBE0": 0.811, "ωB97M-V": 0.812, "Hartree–Fock": 0.813, "MP2": 0.812, "CCSD(T)": 0.812, "ZBL": 0.805, "Kr–C": 0.811, "Molière": 0.927}, "formulas'_errors_in_%_of_r²SCAN's_area": {"ZBL": -0.8, "Kr–C": 0.0, "Molière": 14.2}, "nuclear_stopping": {"N on In": {"energy_in_the_laboratory_eV": 1122, "eV_Å²": {"r²SCAN": 177.0, "ZBL": 175.0}}, "In on N": {"energy_in_the_laboratory_eV": 9197, "eV_Å²": {"r²SCAN": 1450.0, "ZBL": 1440.0}}}}, {"energy_eV": 3000, "area_Å²": {"r²SCAN": 0.362, "LDA": 0.361, "PBE0": 0.362, "ωB97M-V": 0.363, "Hartree–Fock": 0.363, "MP2": 0.363, "CCSD(T)": 0.363, "ZBL": 0.359, "Kr–C": 0.36, "Molière": 0.38}, "formulas'_errors_in_%_of_r²SCAN's_area": {"ZBL": -0.9, "Kr–C": -0.6, "Molière": 4.8}, "nuclear_stopping": {"N on In": {"energy_in_the_laboratory_eV": 3366, "eV_Å²": {"r²SCAN": 236.0, "ZBL": 234.0}}, "In on N": {"energy_in_the_laboratory_eV": 27592, "eV_Å²": {"r²SCAN": 1940.0, "ZBL": 1920.0}}}}]}, "electronic_states": {"about": "In r²SCAN. The screening is the energy as a share of the bare nuclei's repulsion. The spin is the excess of electrons with one spin over those with the other, or 2S. Where S² is well over S(S + 1), the determinant mixes several spin states, and its spin needn't be the true ground state's. Other methods' spins are given where their lowest configuration's differs. A dipole is positive if the second atom's end is. The next configuration's energy is over the lowest's, and is given only where one that was run lies within 1 eV. It has to differ in its numbers of σ, π, δ or φ electrons, or of doubly filled orbitals.", "values": [{"distance_Å": 0.15, "screening": 0.341, "electrons": "24 σ, 24 π, 8 δ", "spin": 0, "S²": 0.0, "highest_filled_level_eV": -7.66, "dipole_D": -0.08, "starts_tried": 4}, {"distance_Å": 0.2, "screening": 0.265, "electrons": "24 σ, 24 π, 8 δ", "spin": 0, "S²": 0.0, "highest_filled_level_eV": -7.3, "dipole_D": 0.32, "starts_tried": 5}, {"distance_Å": 0.25, "screening": 0.206, "electrons": "24 σ, 24 π, 8 δ", "spin": 0, "S²": 0.0, "highest_filled_level_eV": -7.13, "dipole_D": 0.33, "starts_tried": 6}, {"distance_Å": 0.3, "screening": 0.162, "electrons": "24 σ, 24 π, 8 δ", "spin": 0, "S²": 0.0, "highest_filled_level_eV": -6.68, "dipole_D": 0.08, "starts_tried": 6}, {"distance_Å": 0.35, "screening": 0.13, "electrons": "24 σ, 24 π, 8 δ", "spin": 0, "S²": 0.0, "highest_filled_level_eV": -6.74, "dipole_D": -0.41, "starts_tried": 5}, {"distance_Å": 0.4, "screening": 0.106, "electrons": "24 σ, 24 π, 8 δ", "spin": 0, "S²": 0.0, "highest_filled_level_eV": -7.24, "dipole_D": -1.21, "starts_tried": 5}, {"distance_Å": 0.45, "screening": 0.088, "electrons": "24 σ, 24 π, 8 δ", "spin": 0, "S²": 0.0, "highest_filled_level_eV": -7.04, "dipole_D": -1.4, "starts_tried": 5}, {"distance_Å": 0.5, "screening": 0.0724, "electrons": "24 σ, 24 π, 8 δ", "spin": 0, "S²": 0.0, "highest_filled_level_eV": -6.8, "dipole_D": -1.21, "starts_tried": 5}, {"distance_Å": 0.6, "screening": 0.0482, "electrons": "24 σ, 24 π, 8 δ", "spin": 0, "S²": 0.0, "highest_filled_level_eV": -6.7, "dipole_D": -1.35, "starts_tried": 5}, {"distance_Å": 0.7, "screening": 0.0323, "electrons": "24 σ, 24 π, 8 δ", "spin": 0, "S²": 0.0, "highest_filled_level_eV": -6.72, "dipole_D": -1.35, "starts_tried": 5}, {"distance_Å": 0.8, "screening": 0.0221, "electrons": "24 σ, 24 π, 8 δ", "spin": 0, "S²": 0.0, "highest_filled_level_eV": -6.81, "dipole_D": -1.01, "starts_tried": 5}, {"distance_Å": 0.9, "screening": 0.0153, "electrons": "24 σ, 24 π, 8 δ", "spin": 0, "S²": 0.0, "highest_filled_level_eV": -6.96, "dipole_D": -0.41, "starts_tried": 5}, {"distance_Å": 1.0, "screening": 0.0106, "electrons": "24 σ, 24 π, 8 δ", "spin": 0, "S²": 0.0, "highest_filled_level_eV": -7.1, "dipole_D": 0.35, "starts_tried": 5}, {"distance_Å": 1.1, "screening": 0.00722, "electrons": "24 σ, 24 π, 8 δ", "spin": 0, "S²": 0.0, "highest_filled_level_eV": -7.12, "dipole_D": 1.15, "starts_tried": 5}, {"distance_Å": 1.2, "screening": 0.00478, "electrons": "24 σ, 24 π, 8 δ", "spin": 0, "S²": 0.0, "highest_filled_level_eV": -7.0, "dipole_D": 1.92, "starts_tried": 5}, {"distance_Å": 1.3, "screening": 0.00302, "electrons": "24 σ, 24 π, 8 δ", "spin": 0, "S²": 0.0, "highest_filled_level_eV": -6.78, "dipole_D": 2.62, "starts_tried": 7}, {"distance_Å": 1.4, "screening": 0.00178, "electrons": "24 σ, 24 π, 8 δ", "spin": 0, "S²": 0.0, "highest_filled_level_eV": -6.51, "dipole_D": 3.22, "starts_tried": 7}, {"distance_Å": 1.5, "screening": 0.000938, "electrons": "24 σ, 24 π, 8 δ", "spin": 0, "S²": 0.0, "highest_filled_level_eV": -6.25, "dipole_D": 3.72, "spin_in_other_methods": {"Hartree–Fock": 2}, "next_configuration_eV": 0.62, "starts_tried": 9}, {"distance_Å": 1.6, "screening": 0.000392, "electrons": "25 σ, 23 π, 8 δ", "spin": 2, "S²": 2.02, "highest_filled_level_eV": -5.71, "dipole_D": 2.05, "spin_in_other_methods": {"LDA": 0, "MP2": 0, "CCSD(T)": 0}, "next_configuration_eV": 0.01, "starts_tried": 11}, {"distance_Å": 1.8, "screening": -0.000418, "electrons": "25 σ, 23 π, 8 δ", "spin": 2, "S²": 2.03, "highest_filled_level_eV": -5.49, "dipole_D": 2.57, "next_configuration_eV": 0.77, "starts_tried": 13}, {"distance_Å": 2.0, "screening": -0.00071, "electrons": "25 σ, 23 π, 8 δ", "spin": 2, "S²": 2.05, "highest_filled_level_eV": -5.0, "dipole_D": 3.03, "next_configuration_eV": 0.16, "starts_tried": 14}]}, "convergence_with_the_basis": [{"distance_Å": 0.3, "r²SCAN_eV": {"double_zeta": 2672.1, "triple_zeta": 2660.3, "quadruple_zeta": 2659.1}, "triple_over_quadruple_in_%": 0.0}, {"distance_Å": 0.7, "r²SCAN_eV": {"double_zeta": 232.6, "triple_zeta": 227.8, "quadruple_zeta": 227.3}, "triple_over_quadruple_in_%": 0.2}, {"distance_Å": 1.1, "r²SCAN_eV": {"double_zeta": 33.3, "triple_zeta": 32.41, "quadruple_zeta": 32.3}, "triple_over_quadruple_in_%": 0.3}, {"distance_Å": 1.5, "r²SCAN_eV": {"double_zeta": 3.235, "triple_zeta": 3.088, "quadruple_zeta": 3.071}, "triple_over_quadruple_in_%": 0.6}], "against_VASP": {"about": "How close VASP's PAW files can come. These are other runs than those above: r²SCAN without spin and with Fermi smearing of 0.3 eV, for the pair and its atoms, so that both codes treat spin and occupations alike. The values are free energies. VASP had its PBE-made files, a cubic box of 11 Å and the stated cutoff. Its error is against PySCF with all electrons, and includes those of its frozen cores, its overlapping spheres, its cutoff and its box, and that of PySCF's basis. The box's reached 3.5% in tests with Cs, at 3 eV. VASP's error is given as a percentage only where the all-electron repulsion is over 3 eV. A null is a run that didn't converge or finish, as VASP's may not where its spheres overlap far.", "values": [{"distance_Å": 0.7, "all_electrons_eV": 225.1, "VASP_eV": {"N and In at 400 eV": 109.4, "N and In_d at 400 eV": 201.5, "N_h_GW and In_sv_GW at 900 eV": 242.6}, "error_in_%": {"N and In at 400 eV": -51.4, "N and In_d at 400 eV": -10.5, "N_h_GW and In_sv_GW at 900 eV": 7.8}}, {"distance_Å": 0.8, "all_electrons_eV": 133.6, "VASP_eV": {"N and In at 400 eV": 78.43, "N and In_d at 400 eV": 129.6, "N_h_GW and In_sv_GW at 900 eV": 143.7}, "error_in_%": {"N and In at 400 eV": -41.3, "N and In_d at 400 eV": -3.0, "N_h_GW and In_sv_GW at 900 eV": 7.6}}, {"distance_Å": 0.9, "all_electrons_eV": 81.2, "VASP_eV": {"N and In at 400 eV": 55.58, "N and In_d at 400 eV": 82.34, "N_h_GW and In_sv_GW at 900 eV": 86.04}, "error_in_%": {"N and In at 400 eV": -31.5, "N and In_d at 400 eV": 1.4, "N_h_GW and In_sv_GW at 900 eV": 6.0}}, {"distance_Å": 1.0, "all_electrons_eV": 49.54, "VASP_eV": {"N and In at 400 eV": 38.45, "N and In_d at 400 eV": 51.21, "N_h_GW and In_sv_GW at 900 eV": 51.46}, "error_in_%": {"N and In at 400 eV": -22.4, "N and In_d at 400 eV": 3.4, "N_h_GW and In_sv_GW at 900 eV": 3.9}}, {"distance_Å": 1.1, "all_electrons_eV": 29.66, "VASP_eV": {"N and In at 400 eV": 25.63, "N and In_d at 400 eV": 30.69, "N_h_GW and In_sv_GW at 900 eV": 30.28}, "error_in_%": {"N and In at 400 eV": -13.6, "N and In_d at 400 eV": 3.5, "N_h_GW and In_sv_GW at 900 eV": 2.1}}, {"distance_Å": 1.2, "all_electrons_eV": 16.92, "VASP_eV": {"N and In at 400 eV": 16.15, "N and In_d at 400 eV": 17.29, "N_h_GW and In_sv_GW at 900 eV": 17.08}, "error_in_%": {"N and In at 400 eV": -4.6, "N and In_d at 400 eV": 2.2, "N_h_GW and In_sv_GW at 900 eV": 0.9}}, {"distance_Å": 1.3, "all_electrons_eV": 8.726, "VASP_eV": {"N and In at 400 eV": 9.28, "N and In_d at 400 eV": 8.746, "N_h_GW and In_sv_GW at 900 eV": 8.761}, "error_in_%": {"N and In at 400 eV": 6.4, "N and In_d at 400 eV": 0.2, "N_h_GW and In_sv_GW at 900 eV": 0.4}}, {"distance_Å": 1.4, "all_electrons_eV": 3.508, "VASP_eV": {"N and In at 400 eV": 4.439, "N and In_d at 400 eV": 3.421, "N_h_GW and In_sv_GW at 900 eV": 3.514}, "error_in_%": {"N and In at 400 eV": 26.5, "N and In_d at 400 eV": -2.5, "N_h_GW and In_sv_GW at 900 eV": 0.2}}, {"distance_Å": 1.5, "all_electrons_eV": 0.244, "VASP_eV": {"N and In at 400 eV": 1.135, "N and In_d at 400 eV": 0.167, "N_h_GW and In_sv_GW at 900 eV": 0.242}}, {"distance_Å": 1.6, "all_electrons_eV": -1.752, "VASP_eV": {"N and In at 400 eV": -1.037, "N and In_d at 400 eV": -1.784, "N_h_GW and In_sv_GW at 900 eV": -1.756}}, {"distance_Å": 1.8, "all_electrons_eV": -3.579, "VASP_eV": {"N and In at 400 eV": -3.211, "N and In_d at 400 eV": -3.562, "N_h_GW and In_sv_GW at 900 eV": -3.582}}, {"distance_Å": 2.0, "all_electrons_eV": -3.981, "VASP_eV": {"N and In at 400 eV": -3.831, "N and In_d at 400 eV": -3.968, "N_h_GW and In_sv_GW at 900 eV": -3.984}}]}, "run_times": ["a free atom's levels in PySCF, in r²SCAN and then Hartree–Fock, to choose its frozen core, 2 runs (1 atoms): 2 to 3 s each on 16 vCPUs (AMD EPYC).", "all-electron runs of a free atom in PySCF: a search of its configurations in r²SCAN, and then LDA, PBE0, ωB97M-V, Hartree–Fock, MP2 and CCSD(T), 2 runs (1 atoms): 7 to 30 s each on 16 vCPUs (AMD EPYC, Intel Xeon).", "all-electron runs of the pair at each distance in PySCF: a search of its configurations in r²SCAN, and then LDA, PBE0, ωB97M-V, Hartree–Fock, MP2 and CCSD(T) (2 atoms): 993 s on 32 vCPUs (AMD EPYC).", "a search of the pair's configurations, in all-electron Hartree–Fock in PySCF (2 atoms): 411 s on 16 vCPUs (Intel Xeon).", "all-electron r²SCAN single points without spin in PySCF, of the pair and its atoms (2 atoms): 67 s on 16 vCPUs (AMD EPYC)."]}